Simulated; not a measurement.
{"subject": "Diffusion of one Fe adatom at a close-packed step of Au(100)", "series": ["Adatoms at a close-packed step of Au(100), in which the adatom changes", "Fe adatoms at a close-packed step of metals' fcc (100) faces, in which the substrate's metal changes"], "substrate": "The cell has Au₈₀ and one adatom, in 11.60 × 13.29 Å at 84°, and is 24.1 Å high. It was cut from the fcc crystal (a = 4.101 Å in r²SCAN+rVV10), with close-packed rows along x, and its lowest 40 atoms are held. The slab is the vicinal (9 1 1) face, whose straight steps have no kinks and lie only four or five rows apart. The clean slab was relaxed in each semilocal method, also from one random shake, which found nothing lower by over 0.02 eV. No other reconstruction was tried, whatever the real face does.", "method": {"r²SCAN+rVV10": "Plane-wave PAW in the DFT code, with a cutoff of 510 eV (the middle of a smooth one), 3 × 3 k-points centred on Γ, Gaussian smearing of 0.15 eV extrapolated to zero, and a dipole correction. Spin is collinear, with a free moment. Each site and saddle is converged to 0.03 eV/Å on DFT's own forces, and each saddle's DFT curvature along its path is negative or nearly zero, unless a doubt says otherwise. Forces had an SCF tolerance of 1e-6 eV an atom, which is looser than the default. Each energy had the default, and the program's search for lower electronic states.", "PBEsol": "Converged in the same way at its own lattice constant (-0.4%), with a cutoff of 420 eV. Its points began at r²SCAN+rVV10's, and it had no search of its own for other sites or paths.", "RPBE": "Converged in the same way at its own lattice constant (+2.4%), with a cutoff of 420 eV. Its points began at r²SCAN+rVV10's, and it had no search of its own for other sites or paths.", "search": "The learned potential PET-OMat-S v1.0.0, corrected to this case's 31 r²SCAN+rVV10 points, proposed the structures. From 19 unlike places it found 4 sites and traced 6 paths between sites, and 1 exchange with one surface atom, of which DFT followed the lowest if it came within about 0.6 eV of the hops. Every energy here is DFT's, but which sites a saddle joins, and the stability of each point in other directions, rest on that corrected potential.", "left_out": "The energies have no zero-point or thermal part, and no spin–orbit coupling. The cell is neutral, and the surface has no defects but those named."}, "known_errors": ["Against 5 measured barriers along steps, r²SCAN+rVV10's median error is 35% (0.27 eV), and against 10 measured Ehrlich–Schwoebel barriers it is 0.15 eV (120% of their mean size), with 0.68 eV the worst. PBEsol's are 39% and 136%, and RPBE's 30% and 98%. Always guessing the median measured value would err by 18% and 0.05 eV (44%), so both miss our marks. It was noticed afterwards that one measured descent probably counts from a trap at the step's brink. Counted so, r²SCAN+rVV10's median error falls to 0.10 eV (85%), which still misses. Real steps have kinks, at which descent can be easier. On flat faces, mostly of metals, r²SCAN+rVV10's barriers have a median error of 26% against 87 measurements, which misses our mark of 20%.", "Against 26 measured adsorption energies of metal atoms, nearly all on metals, r²SCAN+rVV10's median error is 26% (0.53 eV; always guessing the measured median gives 15%), and it binds too strongly in 21. That misses our mark of 10%.", "A harder search from other starts, begun on another potential, was made for 7 random cases of this sort (1 slower one had not ended, and may do worse). It changed none of 27 barriers by over 0.03 eV, and 1 more had a value in only one of the searches. Rearranged structures are only met by chance, and it met one over 0.1 eV below the usual search's lowest in none of those cases.", "In 4 random cases at steps, one more layer with a finer k-mesh and more vacuum changed barriers by a mean of 0.02 eV (4% of their mean size) and at most 0.05 eV, and adsorption energies by a mean of 0.01 eV (1% or less of their mean size) and at most 0.01 eV. It changed one case's Ehrlich–Schwoebel barriers by more, from +0.09 to -0.06 eV by a hop, and from -0.07 to -0.16 by exchange. Wider terraces weren't tried. "], "meanings": "An adsorption energy is from the clean slab and the free atom, and is negative where the atom binds. The terrace's hop runs along the step, between the first and second rows behind the edge's own. A barrier for descending counts from the lowest site at the brink, or from the terrace's if the brink has none. An Ehrlich–Schwoebel barrier is the descent's saddle less that of the terrace's hop. In an exchange the adatom takes the place of an atom of the edge, and pushes it out to the step's foot. Exchange on the terrace and along the foot isn't covered, though on some (100) faces it is the terrace's easier move.", "energies_eV": {"barrier for hopping on the terrace": {"r²SCAN+rVV10": 0.923, "PBEsol": 1.104, "RPBE": 0.899}, "barrier for hopping along the step's foot": {"r²SCAN+rVV10": 0.536, "PBEsol": 0.66, "RPBE": 0.481}, "barrier for descending by a hop": {"r²SCAN+rVV10": 1.135, "PBEsol": 1.332, "RPBE": 1.041}, "Ehrlich–Schwoebel barrier, by a hop": {"r²SCAN+rVV10": 0.243, "PBEsol": 0.276, "RPBE": 0.166}, "barrier for descending by exchange": {"r²SCAN+rVV10": 0.267, "PBEsol": 0.311, "RPBE": 0.13}, "Ehrlich–Schwoebel barrier, by exchange": {"r²SCAN+rVV10": -0.625, "PBEsol": -0.746, "RPBE": -0.745}, "energy at the step's foot, from the terrace": {"r²SCAN+rVV10": -0.17, "PBEsol": -0.161, "RPBE": -0.069}, "adsorption energy at the step's foot": {"r²SCAN+rVV10": -3.893, "PBEsol": -4.244, "RPBE": -3.065}}, "agreement_between_methods": ["The barrier for hopping along the step's foot spans 0.179 eV among these 3 methods, or 32% of their mean size.", "The adsorption energy at the step's foot spans 1.179 eV among these 3 methods, or 32% of their mean size.", "Of descent by a hop and descent by exchange, descent by exchange is lower in r²SCAN+rVV10, PBEsol and RPBE.", "They agree on the sign of each energy that more than one of them gives."], "rates_per_second": {"about": "At 25, 100, 250 and 400 °C, for crossing one copy of that saddle from the site that its barrier counts from, by transition-state theory with no tunnelling or recrossing. Every method takes r²SCAN+rVV10's prefactors, which treat the adatom alone, on a held slab, as a quantum harmonic oscillator. The prefactors haven't been checked against measurements, and an error of 0.1 eV in a barrier changes a rate 49-fold at 25 °C and 5.6-fold at 400 °C.", "hopping on the terrace": {"prefactor": "5.1e12, 5.0e12, 5.0e12, 5.0e12 (from vibrations of 4.8, 5.4 and 5.7 THz at the site, and 5.1 and 5.8 THz across the saddle)", "r²SCAN+rVV10": "1.3e-3, 1.7e0, 6.4e3, 6.1e5", "PBEsol": "1.1e-6, 6.2e-3, 1.2e2, 2.7e4", "RPBE": "3.2e-3, 3.6e0, 1.1e4, 9.3e5", "fastest_over_slowest": "2.9e3, 5.9e2, 94, 34"}, "hopping along the step's foot": {"prefactor": "4.3e12, 4.2e12, 4.2e12, 4.2e12 (from vibrations of 4.1, 4.7 and 5.3 THz at the site, and 3.9 and 6.2 THz across the saddle)", "r²SCAN+rVV10": "3.7e3, 2.4e5, 2.9e7, 4.1e8", "PBEsol": "3.0e1, 5.2e3, 1.8e6, 4.8e7", "RPBE": "3.2e4, 1.4e6, 9.8e7, 1.1e9", "fastest_over_slowest": "1.1e3, 2.6e2, 53, 22"}, "descending by a hop": {"prefactor": "5.5e12, 5.4e12, 5.4e12, 5.3e12 (from vibrations of 4.9, 5.4 and 5.6 THz at the site, and 4.9 and 5.6 THz across the saddle)", "r²SCAN+rVV10": "3.6e-7, 2.5e-3, 6.2e1, 1.7e4", "PBEsol": "1.7e-10, 5.5e-6, 7.9e-1, 5.7e2", "RPBE": "1.4e-5, 4.7e-2, 5.0e2, 8.6e4", "fastest_over_slowest": "8.3e4, 8.5e3, 6.4e2, 1.5e2"}, "descending by exchange": {"prefactor": "5.1e12, 5.0e12, 5.0e12, 5.0e12 (assumed to be that for hopping on the terrace, so these rates may be tenfold off or more)", "note": "The barrier is under 3 kT from 250 °C in RPBE. The motion is then no longer by separate hops, and the rate is only a scale.", "r²SCAN+rVV10": "1.6e8, 1.2e9, 1.3e10, 5.0e10", "PBEsol": "2.8e7, 3.2e8, 5.0e9, 2.3e10", "RPBE": "3.2e10, 8.8e10, 2.8e11, 5.3e11", "fastest_over_slowest": "1.1e3, 2.8e2, 55, 23"}}, "sites_and_saddles_in_r²SCAN+rVV10": {"terrace site": {"nearest_neighbours_A": "2 Au at 2.52, 2 Au at 2.54", "distance_beyond_the_edge's_row_A": -4.26, "height_over_the_edge's_row_A": 1.47, "most_displaced_atom_of_the_slab": "Au, by 0.19 Å", "adatom's_Bader_charge_e": 0.76, "adatom's_Hirshfeld_moment_muB": 3.57, "cell's_moment_muB": 3.69, "change_in_the_work_function_eV": -0.29, "atoms_around_the_adatom_A": "Fe 0.00 0.00 0.00; Au 1.56 1.66 -1.07; Au -1.55 -1.30 -1.50; Au -1.59 1.69 -1.04; Au 1.58 -1.33 -1.48; Au 0.00 0.50 -3.28"}, "saddle on the terrace": {"energy_over_the_terrace_site_eV": 0.923, "nearest_neighbours_A": "2 Au at 2.45", "distance_beyond_the_edge's_row_A": -4.24, "height_over_the_edge's_row_A": 1.96, "most_displaced_atom_of_the_slab": "Au, by 0.23 Å", "adatom's_Bader_charge_e": 0.64, "adatom's_Hirshfeld_moment_muB": 3.58, "cell's_moment_muB": 3.61, "change_in_the_work_function_eV": -0.45, "adatom's_rough_share_of_the_motion_along_the_path": 0.92, "atoms_around_the_adatom_A": "Fe 0.00 0.00 0.00; Au 0.00 1.88 -1.58; Au 0.00 -1.36 -2.04; Au 2.88 1.63 -1.57; Au -2.88 -1.16 -1.98; Au -2.89 1.65 -1.58; Au 2.89 -1.17 -1.99; Au -1.42 0.57 -3.80; Au 1.43 0.56 -3.80"}, "site at the brink": {"energy_over_the_terrace_site_eV": 0.031, "nearest_neighbours_A": "1 Au at 2.51, 1 Au at 2.53, 1 Au at 2.54, 1 Au at 2.55", "distance_beyond_the_edge's_row_A": -1.39, "height_over_the_edge's_row_A": 1.39, "most_displaced_atom_of_the_slab": "Au, by 0.21 Å", "adatom's_Bader_charge_e": 0.75, "adatom's_Hirshfeld_moment_muB": 3.53, "cell's_moment_muB": 3.64, "change_in_the_work_function_eV": -0.31, "atoms_around_the_adatom_A": "Fe 0.00 0.00 0.00; Au -1.54 -1.35 -1.45; Au 1.52 1.67 -1.13; Au 1.59 -1.39 -1.41; Au -1.55 1.71 -1.10; Au -0.01 0.54 -3.25"}, "saddle of the descent by a hop": {"energy_over_the_terrace_site_eV": 1.166, "nearest_neighbours_A": "2 Au at 2.46", "distance_beyond_the_edge's_row_A": 0.5, "height_over_the_edge's_row_A": 1.82, "most_displaced_atom_of_the_slab": "Au, by 0.19 Å", "adatom's_Bader_charge_e": 0.6, "adatom's_Hirshfeld_moment_muB": 3.61, "cell's_moment_muB": 3.7, "change_in_the_work_function_eV": -0.52, "adatom's_rough_share_of_the_motion_along_the_path": 0.97, "atoms_around_the_adatom_A": "Fe 0.00 0.00 0.00; Au 1.63 -0.23 -1.82; Au -1.63 -0.25 -1.83; Au 0.00 1.70 -3.28; Au 1.45 -3.06 -2.20; Au -1.44 -3.07 -2.20; Au 0.00 -1.22 -3.98"}, "saddle of the descent by exchange": {"energy_over_the_terrace_site_eV": 0.298, "nearest_neighbours_A": "1 Au at 2.47, 1 Au at 2.52, 1 Au at 2.56, 1 Au at 2.58, 1 Au at 2.84", "distance_beyond_the_edge's_row_A": -0.81, "height_over_the_edge's_row_A": 0.43, "most_displaced_atom_of_the_slab": "Au, by 1.49 Å, with its neighbours 1 Fe at 2.47, 1 Au at 2.67, 1 Au at 2.80, 1 Au at 2.82 Å", "adatom's_Bader_charge_e": 0.87, "adatom's_Hirshfeld_moment_muB": 3.43, "cell's_moment_muB": 3.49, "change_in_the_work_function_eV": -0.09, "adatom's_rough_share_of_the_motion_along_the_path": 0.58, "atoms_around_the_adatom_A": "Fe 0.00 0.00 0.00; Au -1.16 2.15 0.36; Au -0.91 -2.28 -0.54; Au 2.40 0.85 -0.21; Au 0.75 -0.12 -2.47; Au 1.99 -1.94 -0.57; Au -2.06 -0.18 -2.28; Au 0.74 2.71 -1.65; Au -3.61 0.93 -0.27; Au -2.30 2.86 -1.95"}, "site at the step's foot": {"energy_over_the_terrace_site_eV": -0.17, "nearest_neighbours_A": "1 Au at 2.54, 1 Au at 2.55, 1 Au at 2.62, 1 Au at 2.66, 1 Au at 2.72", "distance_beyond_the_edge's_row_A": 2.88, "height_over_the_edge's_row_A": -0.34, "most_displaced_atom_of_the_slab": "Au, by 0.26 Å", "adatom's_Bader_charge_e": 0.77, "adatom's_Hirshfeld_moment_muB": 3.43, "cell's_moment_muB": 3.47, "change_in_the_work_function_eV": -0.17, "atoms_around_the_adatom_A": "Fe 0.00 0.00 0.00; Au 1.59 -1.01 -1.71; Au -1.65 -0.97 -1.69; Au 1.41 1.87 -1.16; Au -1.52 1.86 -1.13; Au -0.04 -2.72 -0.07; Au -0.04 0.65 -3.49; Au 2.89 -2.93 -0.08; Au -2.97 -2.92 -0.09"}, "saddle along the step's foot": {"energy_over_the_terrace_site_eV": 0.366, "nearest_neighbours_A": "1 Au at 2.46, 1 Au at 2.68, 1 Au at 2.70, 1 Au at 2.71", "distance_beyond_the_edge's_row_A": 2.42, "height_over_the_edge's_row_A": 0.19, "most_displaced_atom_of_the_slab": "Au, by 0.43 Å", "adatom's_Bader_charge_e": 0.74, "adatom's_Hirshfeld_moment_muB": 3.46, "cell's_moment_muB": 3.44, "change_in_the_work_function_eV": -0.24, "adatom's_rough_share_of_the_motion_along_the_path": 0.8, "atoms_around_the_adatom_A": "Fe 0.00 0.00 0.00; Au -0.03 -0.50 -2.41; Au 1.43 -2.22 -0.48; Au -1.46 -2.21 -0.48; Au -0.03 2.27 -1.48; Au 2.91 -0.35 -1.99; Au -2.96 -0.35 -1.99; Au 2.84 2.42 -1.67; Au -2.90 2.42 -1.67"}}, "clean_surface": {"work_function_eV": {"r²SCAN+rVV10": 5.13, "PBEsol": 5.18, "RPBE": 4.89}}, "free_atom": {"moment_muB": {"r²SCAN+rVV10": 4.0, "PBEsol": 4.0, "RPBE": 4.0}}, "run_times": ["r²SCAN+rVV10 relaxation of a bulk metal in the DFT code (1 atoms): 8 s on 8 vCPUs (AMD EPYC).", "r²SCAN+rVV10 relaxation of a clean slab (80 atoms): 1,035 s on 16 vCPUs (AMD EPYC 9755).", "search for sites and paths on the learned potential PET-OMat-S v1.0.0 (81 atoms): 183 s on 8 vCPUs (AMD EPYC).", "r²SCAN+rVV10 single points that steer the search in the DFT code, 8 runs (81 atoms): 21 to 50 s each on one H100.", "search for sites and paths on the learned potential PET-OMat-S v1.0.0, corrected to the DFT points so far, 3 runs (81 atoms): 90 to 277 s each on 8 vCPUs (Intel Xeon).", "r²SCAN+rVV10 points that settle a minimum, and its search for lower states, in the DFT code, 3 runs (81 atoms): 53 to 62 s each on one H100.", "r²SCAN+rVV10 points that settle a saddle, and its search for lower states, in the DFT code, 4 runs (81 atoms): 60 to 78 s each on one H100.", "r²SCAN+rVV10 single point of a clean slab, with the search for lower states, in the DFT code (80 atoms): 43 s on one H100.", "r²SCAN+rVV10 states of a free atom in the DFT code (1 atoms): 74 s on 8 vCPUs (AMD EPYC).", "r²SCAN+rVV10 single points for the adatom's vibrations in the DFT code, 6 runs (81 atoms): 59 to 87 s each on one H100.", "PBEsol relaxation of a bulk metal in the DFT code (1 atoms): 7 s on 8 vCPUs (AMD EPYC).", "PBEsol relaxation of a clean slab, 2 runs (80 atoms): 87 to 817 s each on 16 vCPUs (Intel Xeon 6975P-C, Intel Xeon Platinum 8488C).", "PBEsol single point of a clean slab, with the search for lower states, in the DFT code (80 atoms): 424 s on 16 vCPUs (Intel Xeon 6975P-C).", "PBEsol states of a free atom in the DFT code (1 atoms): 20 s on 8 vCPUs (AMD EPYC).", "PBEsol points that settle a minimum, and its search for lower states, in the DFT code, 3 runs (81 atoms): 32 to 44 s each on one H100.", "PBEsol points that settle a saddle, and its search for lower states, in the DFT code, 4 runs (81 atoms): 39 to 55 s each on one H100.", "RPBE relaxation of a bulk metal in the DFT code (1 atoms): 7 s on 8 vCPUs (AMD EPYC).", "RPBE relaxation of a clean slab, 2 runs (80 atoms): 122 to 603 s each on 16 vCPUs (AMD EPYC 9755).", "RPBE single point of a clean slab, with the search for lower states, in the DFT code (80 atoms): 672 s on 16 vCPUs (AMD EPYC 9755).", "RPBE states of a free atom in the DFT code (1 atoms): 76 s on 8 vCPUs (AMD EPYC).", "RPBE points that settle a minimum, and its search for lower states, in the DFT code, 3 runs (81 atoms): 40 to 66 s each on one H100.", "RPBE points that settle a saddle, and its search for lower states, in the DFT code, 4 runs (81 atoms): 40 to 54 s each on one H100."]}